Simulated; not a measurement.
{"formula": "BaMnS3", "space_group": "Pnma", "property": "Bader charges", "method": {"name": "r²SCAN, with Bader's analysis of the density", "program": "our DFT code", "known_error": "In our tests on over 100 crystals, our DFT code's and VASP's mean charges of an element differed by 0.01 e in the median, and by about 0.3 e at most, in perchlorates, where our DFT code's match a calculation with all the electrons."}, "notes": ["A Bader charge is not an oxidation state: in a salt it's usually smaller, and in an alloy it also counts how the atoms share the space.", "Our own script averages the atoms' charges, and gives any maximum of the density on a bond between two like atoms of a non-metal or metalloid to those atoms.", "The remaining notes are on the crystal's structure and ground state.", "r²SCAN can choose the wrong magnetic order, or give one to a crystal that really has none."], "caution": "The crystal's structure or ground state is in some doubt; see the notes after the results.", "values": {"mean_charges_e": {"Ba": 1.55, "Mn": 1.34, "S": -0.96}, "mean_basin_volumes_Å3": {"Ba": 26.2, "Mn": 8.9, "S": 25.9}}, "structure": {"cell": {"a": 5.861, "b": 6.699, "c": 11.489}, "sites": [["Ba", "4c", 0.2414, 0.25, 0.0855], ["Mn", "4c", 0.0651, 0.25, 0.7502], ["S", "4c", 0.32, 0.25, 0.5905], ["S", "8d", 0.1811, 0.5131, 0.3308]], "relaxed_in": "r²SCAN", "starting_structure": "a calculated one from the Open Quantum Materials Database"}, "ground_state": {"method": "r²SCAN", "program": "our DFT code", "energy_above_hull_meV_per_atom": 0, "magnetic_order": "antiferromagnetic"}, "notes_on_the_results": {"notes": ["The remaining notes are on the crystal's structure and ground state.", "Without a U, the gap in r²SCAN of a compound with moments on an open d shell can be several times too narrow."]}, "run_times": {"this_property": ["Our DFT code, r²SCAN single point with Bader charges (40 atoms, 48 k-points, spin-polarised): 74 s on 16 vCPUs (AMD EPYC)."]}}